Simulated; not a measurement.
{"formula": "HgV2(P2O7)2", "space_group": "P-1", "property": "infrared spectrum", "method": {"name": "r²SCAN+U (U = 1 eV on V), from the harmonic vibrations at Γ and the Born charges, with those charges from Berry phases, and with the electronic permittivity in HSE06", "program": "dft", "known_error": "In our tests of r²SCAN on 200 measured infrared and Raman lines of 41 crystals, half of the frequencies were within 1.6% and nine in ten within 7%, soft ones worst, but no intensity was compared with a measurement; none of those tests was on a magnet."}, "notes": ["In our tests HSE06's electronic permittivity was 5% below the measured one in MnO, and 7 to 25% below PBEsol+U's in four oxides.", "By symmetry, the optical modes are 27Ag, seen in Raman spectra alone; and 33Au, seen in infrared spectra alone.", "Only a few kinds of bond are examined in naming a mode's motion, so it may also stretch others.", "The lines are at their harmonic, transverse frequencies. Stability away from Γ wasn't calculated. Intensities are areas, averaged over directions and for a mole of the formula as it's written. A relative one has the largest as 100, and is null where symmetry forbids the line. Only the main shares of the kinetic energy are given.", "The values leave out spin–orbit coupling.", "The remaining notes are on the crystal's structure and ground state.", "In our tests on oxides, the gap in r²SCAN with a U missed measured ones by 0.5 eV on average, and was about as often too wide as too narrow.", "r²SCAN+U can choose the wrong magnetic order, or give one to a crystal that really has none."], "caution": "Some of these results are doubtful; see the notes after them.", "structure": {"cell": {"a": 4.86, "b": 6.916, "c": 8.114, "alpha": 93.03, "beta": 93.28, "gamma": 106.1}, "sites": [["Hg", "1a", 0, 0, 0], ["V", "1b", 0, 0, 0.5], ["V", "1e", 0.5, 0.5, 0], ["P", "2i", 0.0286, 0.6406, 0.7577], ["P", "2i", 0.3804, 0.7576, 0.3071], ["O", "2i", 0.1234, 0.8188, 0.6589], ["O", "2i", 0.1332, 0.3034, 0.0901], ["O", "2i", 0.1737, 0.8873, 0.3108], ["O", "2i", 0.2071, 0.5317, 0.3479], ["O", "2i", 0.2673, 0.5569, 0.8169], ["O", "2i", 0.3747, 0.1918, 0.5623], ["O", "2i", 0.4702, 0.742, 0.1293]], "relaxed_in": "r²SCAN+U (U = 1 eV on V)", "starting_structure": "a measured one from the Crystallography Open Database"}, "values": {"infrared_active_lines": 33, "strongest_line_cm-1": 1019, "its_intensity_km_per_mol": 2755, "total_intensity_km_per_mol": 19472, "highest_polar_longitudinal_frequency_cm-1": 1311, "lines": [{"frequency_cm-1": 42, "symmetry": "Au", "relative_intensity": 1, "raman_active": false, "kinetic_energy": "Hg 68%, O 16%"}, {"frequency_cm-1": 54, "symmetry": "Au", "relative_intensity": 0, "raman_active": false, "kinetic_energy": "Hg 67%, O 17%"}, {"frequency_cm-1": 79, "symmetry": "Ag", "relative_intensity": null, "raman_active": true, "kinetic_energy": "O 80%, P 20%"}, {"frequency_cm-1": 97, "symmetry": "Ag", "relative_intensity": null, "raman_active": true, "kinetic_energy": "O 80%, P 20%"}, {"frequency_cm-1": 126, "symmetry": "Au", "relative_intensity": 0, "raman_active": false, "kinetic_energy": "Hg 49%, O 32%"}, {"frequency_cm-1": 131, "symmetry": "Ag", "relative_intensity": null, "raman_active": true, "kinetic_energy": "O 91%"}, {"frequency_cm-1": 143, "symmetry": "Au", "relative_intensity": 0, "raman_active": false, "kinetic_energy": "O 71%, V 16%"}, {"frequency_cm-1": 169, "symmetry": "Ag", "relative_intensity": null, "raman_active": true, "kinetic_energy": "O 73%, P 27%", "motion": "shifts P₂O₇ groups"}, {"frequency_cm-1": 169, "symmetry": "Au", "relative_intensity": 0, "raman_active": false, "kinetic_energy": "O 71%"}, {"frequency_cm-1": 183, "symmetry": "Ag", "relative_intensity": null, "raman_active": true, "kinetic_energy": "O 92%", "motion": "bends P₂O₇ groups"}, {"frequency_cm-1": 192, "symmetry": "Au", "relative_intensity": 1, "raman_active": false, "kinetic_energy": "O 72%"}, {"frequency_cm-1": 213, "symmetry": "Au", "relative_intensity": 1, "raman_active": false, "kinetic_energy": "O 78%"}, {"frequency_cm-1": 222, "symmetry": "Ag", "relative_intensity": null, "raman_active": true, "kinetic_energy": "O 83%, P 17%"}, {"frequency_cm-1": 224, "symmetry": "Au", "relative_intensity": 3, "raman_active": false, "kinetic_energy": "O 69%, V 27%"}, {"frequency_cm-1": 235, "symmetry": "Au", "relative_intensity": 3, "raman_active": false, "kinetic_energy": "O 75%"}, {"frequency_cm-1": 248, "symmetry": "Ag", "relative_intensity": null, "raman_active": true, "kinetic_energy": "O 79%, P 21%"}, {"frequency_cm-1": 262, "symmetry": "Au", "relative_intensity": 1, "raman_active": false, "kinetic_energy": "O 52%, V 43%"}, {"frequency_cm-1": 273, "symmetry": "Au", "relative_intensity": 4, "raman_active": false, "kinetic_energy": "V 67%, O 28%"}, {"frequency_cm-1": 280, "symmetry": "Ag", "relative_intensity": null, "raman_active": true, "kinetic_energy": "O 82%, P 18%"}, {"frequency_cm-1": 296, "symmetry": "Au", "relative_intensity": 12, "raman_active": false, "kinetic_energy": "V 62%, O 34%"}, {"frequency_cm-1": 302, "symmetry": "Au", "relative_intensity": 16, "raman_active": false, "kinetic_energy": "V 49%, O 46%"}, {"frequency_cm-1": 327, "symmetry": "Ag", "relative_intensity": null, "raman_active": true, "kinetic_energy": "O 86%", "motion": "bends P₂O₇ groups"}, {"frequency_cm-1": 349, "symmetry": "Au", "relative_intensity": 20, "raman_active": false, "kinetic_energy": "O 63%, V 27%", "motion": "bends P₂O₇ groups"}, {"frequency_cm-1": 359, "symmetry": "Ag", "relative_intensity": null, "raman_active": true, "kinetic_energy": "O 87%", "motion": "bends P₂O₇ groups"}, {"frequency_cm-1": 373, "symmetry": "Au", "relative_intensity": 27, "raman_active": false, "kinetic_energy": "O 52%, V 42%"}, {"frequency_cm-1": 381, "symmetry": "Ag", "relative_intensity": null, "raman_active": true, "kinetic_energy": "O 90%", "motion": "bends P₂O₇ groups"}, {"frequency_cm-1": 391, "symmetry": "Au", "relative_intensity": 6, "raman_active": false, "kinetic_energy": "O 70%, V 16%", "motion": "bends P₂O₇ groups"}, {"frequency_cm-1": 402, "symmetry": "Au", "relative_intensity": 21, "raman_active": false, "kinetic_energy": "O 61%, V 34%"}, {"frequency_cm-1": 422, "symmetry": "Ag", "relative_intensity": null, "raman_active": true, "kinetic_energy": "O 94%", "motion": "bends P₂O₇ groups"}, {"frequency_cm-1": 451, "symmetry": "Au", "relative_intensity": 0, "raman_active": false, "kinetic_energy": "O 76%, P 18%", "motion": "bends P₂O₇ groups"}, {"frequency_cm-1": 456, "symmetry": "Au", "relative_intensity": 28, "raman_active": false, "kinetic_energy": "O 76%", "motion": "bends P₂O₇ groups"}, {"frequency_cm-1": 456, "symmetry": "Ag", "relative_intensity": null, "raman_active": true, "kinetic_energy": "O 75%, P 25%", "motion": "bends P₂O₇ groups"}, {"frequency_cm-1": 468, "symmetry": "Ag", "relative_intensity": null, "raman_active": true, "kinetic_energy": "O 89%", "motion": "bends P₂O₇ groups"}, {"frequency_cm-1": 489, "symmetry": "Au", "relative_intensity": 5, "raman_active": false, "kinetic_energy": "O 65%, V 18%, P 16%", "motion": "bends P₂O₇ groups"}, {"frequency_cm-1": 502, "symmetry": "Ag", "relative_intensity": null, "raman_active": true, "kinetic_energy": "O 70%, P 30%", "motion": "bends P₂O₇ groups"}, {"frequency_cm-1": 525, "symmetry": "Ag", "relative_intensity": null, "raman_active": true, "kinetic_energy": "O 72%, P 28%", "motion": "bends P₂O₇ groups"}, {"frequency_cm-1": 525, "symmetry": "Au", "relative_intensity": 5, "raman_active": false, "kinetic_energy": "O 61%, P 30%", "motion": "bends P₂O₇ groups"}, {"frequency_cm-1": 555, "symmetry": "Au", "relative_intensity": 22, "raman_active": false, "kinetic_energy": "O 68%, P 20%", "motion": "bends P₂O₇ groups"}, {"frequency_cm-1": 565, "symmetry": "Ag", "relative_intensity": null, "raman_active": true, "kinetic_energy": "O 70%, P 30%", "motion": "bends P₂O₇ groups"}, {"frequency_cm-1": 585, "symmetry": "Ag", "relative_intensity": null, "raman_active": true, "kinetic_energy": "O 79%, P 21%", "motion": "bends P₂O₇ groups"}, {"frequency_cm-1": 589, "symmetry": "Au", "relative_intensity": 6, "raman_active": false, "kinetic_energy": "O 59%, P 29%", "motion": "bends P₂O₇ groups"}, {"frequency_cm-1": 606, "symmetry": "Au", "relative_intensity": 2, "raman_active": false, "kinetic_energy": "O 74%, P 17%", "motion": "bends P₂O₇ groups"}, {"frequency_cm-1": 624, "symmetry": "Ag", "relative_intensity": null, "raman_active": true, "kinetic_energy": "O 76%, P 24%", "motion": "bends P₂O₇ groups"}, {"frequency_cm-1": 645, "symmetry": "Au", "relative_intensity": 26, "raman_active": false, "kinetic_energy": "O 71%, P 22%", "motion": "bends P₂O₇ groups"}, {"frequency_cm-1": 749, "symmetry": "Au", "relative_intensity": 12, "raman_active": false, "kinetic_energy": "P 53%, O 44%", "motion": "stretches P–O symmetrically"}, {"frequency_cm-1": 757, "symmetry": "Ag", "relative_intensity": null, "raman_active": true, "kinetic_energy": "O 52%, P 48%", "motion": "stretches P–O"}, {"frequency_cm-1": 881, "symmetry": "Au", "relative_intensity": 66, "raman_active": false, "kinetic_energy": "O 73%, P 27%", "motion": "stretches P–O"}, {"frequency_cm-1": 885, "symmetry": "Ag", "relative_intensity": null, "raman_active": true, "kinetic_energy": "O 71%, P 29%", "motion": "stretches P–O"}, {"frequency_cm-1": 961, "symmetry": "Au", "relative_intensity": 68, "raman_active": false, "kinetic_energy": "O 80%, P 20%", "motion": "stretches P–O"}, {"frequency_cm-1": 969, "symmetry": "Ag", "relative_intensity": null, "raman_active": true, "kinetic_energy": "O 78%, P 22%", "motion": "stretches P–O antisymmetrically"}, {"frequency_cm-1": 1019, "symmetry": "Au", "relative_intensity": 100, "raman_active": false, "kinetic_energy": "O 64%, P 36%", "motion": "stretches P–O antisymmetrically"}, {"frequency_cm-1": 1045, "symmetry": "Ag", "relative_intensity": null, "raman_active": true, "kinetic_energy": "O 82%, P 18%", "motion": "stretches P–O"}, {"frequency_cm-1": 1051, "symmetry": "Au", "relative_intensity": 33, "raman_active": false, "kinetic_energy": "O 80%, P 19%", "motion": "stretches P–O"}, {"frequency_cm-1": 1057, "symmetry": "Ag", "relative_intensity": null, "raman_active": true, "kinetic_energy": "O 64%, P 36%", "motion": "stretches P–O antisymmetrically"}, {"frequency_cm-1": 1119, "symmetry": "Au", "relative_intensity": 94, "raman_active": false, "kinetic_energy": "O 77%, P 22%", "motion": "stretches P–O"}, {"frequency_cm-1": 1142, "symmetry": "Au", "relative_intensity": 32, "raman_active": false, "kinetic_energy": "O 64%, P 36%", "motion": "stretches P–O antisymmetrically"}, {"frequency_cm-1": 1143, "symmetry": "Ag", "relative_intensity": null, "raman_active": true, "kinetic_energy": "O 69%, P 31%", "motion": "stretches P–O antisymmetrically"}, {"frequency_cm-1": 1150, "symmetry": "Ag", "relative_intensity": null, "raman_active": true, "kinetic_energy": "O 76%, P 24%", "motion": "stretches P–O"}, {"frequency_cm-1": 1215, "symmetry": "Au", "relative_intensity": 89, "raman_active": false, "kinetic_energy": "O 59%, P 40%", "motion": "stretches P–O antisymmetrically"}, {"frequency_cm-1": 1269, "symmetry": "Ag", "relative_intensity": null, "raman_active": true, "kinetic_energy": "O 60%, P 40%", "motion": "stretches P–O antisymmetrically"}]}, "ground_state": {"method": "r²SCAN+U", "program": "dft", "energy_above_hull_meV_per_atom": 0, "magnetic_order": "ferromagnetic", "kind_of_order_is_decided_in_this_method": false}, "notes_on_the_results": {"notes": ["The second strongest line, at 1119 cm⁻¹, is 94% as strong as the strongest, so a small error could make them change places.", "The Born charges, as means over directions and each element's atoms, are 2.26 for Hg, 3.80 for V, 4.02 for P and −1.85 for O. A line's dipole needn't follow from the mean Born charges, since their principal values run from 1.51 to 2.98 for Hg, from 2.69 to 4.55 for V, from 3.17 to 4.74 for P and from −3.60 to −0.88 for O.", "The remaining notes are on the crystal's structure and ground state.", "The magnetic order is undecided, since the lowest states are too close to rank with confidence.", "The gap depends on the order: in r²SCAN+U and on the same k-points, another state, with opposed spins and no net moment, has a gap that is 0.11 eV wider."]}, "run_times": {"this_property": ["r²SCAN+U finite-difference Γ-point phonons with their ground state (21 atoms, 96 k-points, spin-polarised): 15 min on 16 vCPUs (AMD EPYC).", "r²SCAN+U single point with Berry-phase polarisation, 64 runs (21 atoms, 240 k-points, spin-polarised): 41 s to 4.0 min each on 16 vCPUs, summing to 1.8 h.", "HSE06 single point (21 atoms, 36 k-points, spin-polarised): 26 min on 16 vCPUs (Intel Xeon).", "HSE06 DFPT permittivity and Born charges with their ground state (21 atoms, 36 k-points, further k-points of its own for the field's response, spin-polarised): 16 min on 32 vCPUs (Intel Xeon).", "Together these used 48 vCPU-hours."]}}